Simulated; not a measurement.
{"formula": "Ni3(PO4)2", "space_group": "P2_1/c", "property": "surface energy and band edges", "of": {"face": "(1 0 0)", "termination": "O, with NiPO2 at 1.18 Å beneath it as cut"}, "method": {"name": "r²SCAN+U (U = 2.4 eV on Ni) on a slab, with HSE06 for the band edges that are marked so", "program": "dft", "known_error": "Magnets with a gap are untested, and on ten faces of other crystals ionisation energies were on average 0.8 eV too low in r²SCAN and 0.4 eV off in HSE06, and up to 1.7 and 1.1 too low. No slab in those tests had a U."}, "notes": ["The slab was started in the crystal's magnetic order, and no other was tried at the face.", "The band edges are the crystal's own, and leave out the face's states in the gap.", "The moments are sizes, for each element's outermost atoms, however deep those lie. Each is within a sphere whose radius is about 0.4 of its atom's shortest bond, so a change in that bond at the face changes the value by that alone.", "The cut breaks 8.4 Ni–O (2.01 Å) bonds per nm², for the two new faces together.", "With a U, the d or f electrons at a face may have several states, and no other was sought.", "The slab is bare and stoichiometric. A learned potential (PET-OMat) chose its cut and starting positions, from which r²SCAN+U relaxed it, with its middle held. A reconstruction may have been missed.", "The remaining notes are on the crystal's structure and ground state.", "In our tests on oxides of divalent Mn or Ni, the gap in r²SCAN with a U was mostly too narrow, by up to 1.8 eV.", "r²SCAN+U can choose the wrong magnetic order, or give one to a crystal that really has none."], "caution": "The crystal's structure or ground state is in some doubt; see the notes after the results.", "structure": {"cell": {"a": 5.833, "b": 4.705, "c": 10.119, "beta": 91.07}, "sites": [["Ni", "2a", 0, 0, 0], ["Ni", "4e", 0.2575, 0.0133, 0.7261], ["P", "4e", 0.249, 0.578, 0.9052], ["O", "4e", 0.0341, 0.7345, 0.838], ["O", "4e", 0.2325, 0.2452, 0.3986], ["O", "4e", 0.2437, 0.6922, 0.0478], ["O", "4e", 0.4489, 0.7003, 0.8269]], "relaxed_in": "r²SCAN+U (U = 2.4 eV on Ni)", "starting_structure": "a measured one from the Crystallography Open Database", "slab": {"atoms": 78, "thickness_A": 17.5, "surface_cell": {"a": 4.71, "b": 10.12, "gamma": 90.0}}}, "values": {"surface_energy_J_per_m2": 0.6, "ionisation_energy_eV": 8.25, "electron_affinity_eV": 4.33, "ionisation_energy_hse06_eV": 8.98, "electron_affinity_hse06_eV": 3.84, "gap_at_face_eV": 3.36, "filled_surface_states_above_valence_top_eV": 0.14, "empty_surface_states_below_conduction_bottom_eV": 0.42, "tensile_surface_stress_averaged_over_directions_N_per_m": 0.9, "outer_atoms_move_out_from_slab_middle_A": {"O": -0.06}, "moment_within_spheres_of_topmost_atoms_μB": {"Ni": 1.7}, "their_moment_within_spheres_in_the_crystal_μB": {"Ni": 1.72}}, "ground_state": {"method": "r²SCAN+U", "program": "dft", "energy_above_hull_meV_per_atom": 0, "magnetic_order": "ferrimagnetic", "kind_of_order_is_decided_in_this_method": false}, "notes_on_the_results": {"notes": ["The remaining notes are on the crystal's structure and ground state.", "The magnetic order is undecided, since the lowest states are too close to rank with confidence.", "The gap depends on the order: in r²SCAN+U and on the same k-points, another state, with opposed spins and no net moment, has a gap that is 0.06 eV wider."]}, "run_times": {"this_property": ["The learned potential PET-OMat, first guess at the structure, which DFT may not use (26 atoms): 10 s on 4 vCPUs (AMD EPYC).", "The learned potential PET-OMat, screening and relaxations of candidate slabs, 4 runs: from 1.8 min (at most 96 atoms, 1 face) to 7.2 min (at most 96 atoms, 12 faces) on 16 vCPUs (AMD EPYC), summing to 18 min.", "r²SCAN+U relaxation in a fixed cell (52 atoms, 8 k-points, spin-polarised, cell with vacuum, 5 steps): 3.1 min on 4 vCPUs (Intel Xeon 6975P-C).", "r²SCAN+U relaxation in a fixed cell (78 atoms, 8 k-points, spin-polarised, cell with vacuum, 5 steps): 7 s on one H100 GPU.", "r²SCAN+U single point, 4 runs (spin-polarised): from 35 s (26 atoms, 50 k-points) to 5.7 min (78 atoms, 10 k-points, cell with vacuum) on 4 vCPUs, summing to 9.4 min.", "r²SCAN+U relaxation in a fixed cell, 4 runs (spin-polarised, cell with vacuum): from 63 s (52 atoms, 12 k-points, 5 steps) to 2.8 min (104 atoms, 8 k-points, 6 steps) on 16 vCPUs (AMD EPYC), summing to 6.6 min.", "r²SCAN+U single point, 8 runs (spin-polarised): from 18 s (26 atoms, 60 k-points) to 2.7 min (78 atoms, 20 k-points, cell with vacuum) on 16 vCPUs (AMD EPYC), summing to 9.4 min.", "r²SCAN+U single point with band energies, 3 runs (spin-polarised, cell with vacuum): from 2.6 min (78 atoms, 10 k-points, bands at 18 k-points) to 4.7 min (104 atoms, 10 k-points, bands at 22 k-points) on 16 vCPUs (AMD EPYC), summing to 12 min.", "r²SCAN+U single point with band energies, 2 runs (26 atoms, bands at 1 k-point, spin-polarised): 33 s (24 k-points) and 46 s (30 k-points) on 4 vCPUs (AMD EPYC).", "HSE06 single point with band energies (26 atoms, 24 k-points, bands at 2 k-points, spin-polarised): 1.8 min on 16 vCPUs (AMD EPYC).", "HSE06 single point, 3 runs (spin-polarised, cell with vacuum): from 2.8 min (52 atoms, 6 k-points) to 7.5 min (78 atoms, 6 k-points) on 16 vCPUs (AMD EPYC), summing to 14 min.", "Together these used 17 vCPU-hours and 7 s of an H100.", "These runs were for 3 cuts of its faces together."]}}